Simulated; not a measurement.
{"formula": "WO2", "space_group": "P4_2/mnm", "property": "shifts of the vibrations at Γ with pressure", "method": {"name": "harmonic modes at Γ, from force constants by displacements in r²SCAN+U, in cells with 2% less and more volume, with the shape and atoms relaxed, in the same magnetic order", "program": "The DFT code, with our own scripts for the modes and their slopes", "known_error": "In our only test on a metal, Sb, the slope was nearly twice the measured one, while in 14 insulators without moments, half of 62 measured slopes, all under 10 cm⁻¹ per GPa, were met within 0.4."}, "notes": ["A Grüneisen parameter is −d ln ν/d ln V, and a slope is that times the frequency over the bulk modulus, both at zero pressure and 0 K.", "In our tests, two codes' Grüneisen parameters differed by up to 0.15 for lines above 170 cm⁻¹, and mostly by up to 0.4 for those from 90 to 150, and none under 90 was compared. For a line near 90 cm⁻¹ that pressure softens fast, they were −5.9 and −4.4.", "The k-points can move a metal's low modes far: in our tests a denser mesh raised one by half in one metal, and made a large imaginary one real in another.", "The values leave out spin–orbit coupling.", "The remaining notes are on the crystal's structure and ground state.", "The magnetic orders were compared without spin–orbit coupling, which is strong on W, and can change which is lowest.", "r²SCAN+U can choose the wrong magnetic order, or give one to a crystal that really has none."], "caution": "Some of these results are doubtful; see the notes after them.", "structure": {"cell": {"a": 4.649, "c": 3.243}, "sites": [["W", "2a", 0, 0, 0], ["O", "4f", 0.3038, 0.3038, 0]], "relaxed_in": "r²SCAN+U (U = 3 eV on W)", "starting_structure": "a calculated one from the Materials Project"}, "values": {"highest_mode_slope_cm-1_per_GPa": 4.8, "highest_mode_gruneisen_parameter": 1.86, "least_gruneisen_parameter_of_modes_from_50_cm-1": -3.9, "modes": [{"frequency_cm-1": 152, "symmetry": "B1u", "allowed_in": "neither Raman nor infrared", "gruneisen_parameter": 0.9, "slope_cm-1_per_GPa": 0.6, "kinetic_energy_and_motion": "W 98%"}, {"frequency_cm-1": 169, "symmetry": "B1g", "allowed_in": "Raman", "gruneisen_parameter": -3.9, "slope_cm-1_per_GPa": -2.6, "kinetic_energy_and_motion": "O 100%"}, {"frequency_cm-1": 229, "symmetry": "Eu", "allowed_in": "infrared", "gruneisen_parameter": 0.98, "slope_cm-1_per_GPa": 0.9, "kinetic_energy_and_motion": "W 96%"}, {"frequency_cm-1": 344, "symmetry": "Eu", "allowed_in": "infrared", "gruneisen_parameter": 0.37, "slope_cm-1_per_GPa": 0.5, "kinetic_energy_and_motion": "O 86%"}, {"frequency_cm-1": 373, "symmetry": "A2g", "allowed_in": "neither Raman nor infrared", "gruneisen_parameter": -0.1, "slope_cm-1_per_GPa": -0.1, "kinetic_energy_and_motion": "O 100%"}, {"frequency_cm-1": 455, "symmetry": "Eg", "allowed_in": "Raman", "gruneisen_parameter": 2.33, "slope_cm-1_per_GPa": 4.2, "kinetic_energy_and_motion": "O 100%; stretches W–O"}, {"frequency_cm-1": 489, "symmetry": "A2u", "allowed_in": "infrared", "gruneisen_parameter": 1.63, "slope_cm-1_per_GPa": 3.1, "kinetic_energy_and_motion": "O 85%; stretches W–O"}, {"frequency_cm-1": 548, "symmetry": "B1u", "allowed_in": "neither Raman nor infrared", "gruneisen_parameter": 1.53, "slope_cm-1_per_GPa": 3.3, "kinetic_energy_and_motion": "O 98%; stretches W–O"}, {"frequency_cm-1": 564, "symmetry": "Eu", "allowed_in": "infrared", "gruneisen_parameter": 2.24, "slope_cm-1_per_GPa": 5.0, "kinetic_energy_and_motion": "O 95%; stretches W–O"}, {"frequency_cm-1": 652, "symmetry": "B2g", "allowed_in": "Raman", "gruneisen_parameter": 0.95, "slope_cm-1_per_GPa": 2.4, "kinetic_energy_and_motion": "O 100%; stretches W–O"}, {"frequency_cm-1": 658, "symmetry": "A1g", "allowed_in": "Raman", "gruneisen_parameter": 1.86, "slope_cm-1_per_GPa": 4.8, "kinetic_energy_and_motion": "O 100%; stretches W–O"}], "bulk_modulus_GPa": 255, "percent_change_of_axes_for_1_percent_of_volume": {"a": 0.41, "c": 0.18}}, "ground_state": {"method": "r²SCAN+U", "program": "dft", "energy_above_hull_meV_per_atom": 0, "magnetic_order": "ferromagnetic"}, "notes_on_the_results": {"notes": ["If it's really a metal, free electrons largely hide the infrared lines.", "A separate calculation of its harmonic spectrum, by frozen waves, found no imaginary mode at its own wavevectors.", "The remaining notes are on the crystal's structure and ground state.", "One compound that might be among its lowest competing phases, W₈O₂₁ (from the Materials Project, space group Pbam, with 116 atoms in its primitive cell), went uncalculated, so the energy above the hull may be too low.", "The lowest calculated mixture of competing phases rests on the fitted energy of W, with which that metal's compounds are usually off by 0.1 eV for each of its atoms, and seldom by over 0.3. Alloys and other metal-rich compounds of W are left out in r²SCAN+U, and one of them might lower the mixture.", "The gap depends on the magnetic order: on the k-points of the final runs in r²SCAN+U, an order with opposed spins at +19.4 meV per W has a gap of about 0.6 eV, where the given order has none.", "The crystal comes out as a metal with its U, which suits insulators: a U favours moments, and an order of charges or orbitals that would open a gap can be missed.", "A U works against bonds between atoms of Mo or W, and favours moments in their place: in our tests with r²SCAN, it removed the pairs of MoO₂'s measured structure, and took the real La₂Mo₂O₇ from 9 to 67 meV per atom above the hull. Here such atoms have moments and lie near enough to bond, so those moments, the structure and any gap may be false, and the crystal may seem more stable than it is."]}, "run_times": {"this_property": ["r²SCAN+U relaxation in a fixed cell, 5 runs (6 atoms, 1,296 k-points, spin-polarised): from 8 s (2 steps) to 11 s (3 steps) on 16 vCPUs (AMD EPYC), summing to 49 s.", "r²SCAN+U finite-difference Γ-point phonons with their ground state, 3 runs (6 atoms, 1,296 k-points, spin-polarised): 1.7 to 2.1 min each on 16 vCPUs (AMD EPYC), summing to 5.6 min.", "Together these used 1.7 vCPU-hours."]}}